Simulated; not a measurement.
{"formula": "KCuUSe4", "space_group": "P2_1/m", "property": "relaxed structure and formation energy", "method": {"name": "r²SCAN+rVV10", "program": "dft", "known_error": "On compounds of Pa to Cm in our tests, with or without rVV10, it missed over 50 measured formation enthalpies by 0.07 to 0.08 eV per atom and 147 volumes by 2.2% on average. Its competing phases and elements may have used any of our builds. Put on one zero, their energies agreed within 0.13 meV per atom in nine of ten, but about one magnetic run in fifty ended in another state."}, "notes": ["A learned potential took the relaxation's first steps, and DFT finished it. No distortion of lower symmetry was looked for, except any that an order of spins or orbitals brings, so the crystal may be unstable against one.", "The values with spin–orbit coupling rest on a further run, with no atom moved and the spins started along c. All the others leave it out. With Pa to Cm we haven't tested the coupling's effect on the formation energy against measurement, and it can differ much between functionals and between programs.", "The hull is built from a list of measured and predicted phases of these elements, in the same method. Most of those were relaxed by a learned potential and then loosely by DFT, which in a few left the potential's cell as it was.", "In our tests the cohesive energies of 22 transition metals missed by 0.4 eV per atom on average, and a compound carries its elements' errors in proportion.", "In our tests the cohesive energies of Th to Cm missed by up to 1 eV per atom.", "The states at the Fermi level are averaged over about 0.1 eV.", "A label such as Se1 counts that element's sites, in the structure's order.", "The formation energy is relative to bcc K, fcc Cu, α-U and trigonal Se.", "Our list of phases has no other structure of this formula, so none was compared.", "A partly filled 5f shell has several states in r²SCAN, and a calculation can end in one that is up to 0.1 eV per atom above the lowest, with another gap and another ranking of the magnetic orders.", "The moments on uranium are the spins alone, without the orbital moment, which opposes the spin and is usually as large or larger. The real moments on uranium, and their order, may be quite different, or they may vanish.", "Uranium has no stable isotope, so this crystal is radioactive.", "r²SCAN+rVV10 can give a metal moments that are too large, or that the real one lacks, and can choose the wrong order."], "values": {"formation_energy_eV_per_atom": -1.084, "energy_above_hull_meV_per_atom": 43, "cohesive_energy_eV_per_atom": 4.21, "band_gap_eV": 0.0, "states_at_fermi_level_per_eV_per_atom": 0.2, "unenhanced_sommerfeld_coefficient_mJ_per_K2_per_mol_of_atoms": 0.47, "density_g_per_cm3": 6.26, "volume_Å3_per_atom": 24.87, "magnetic_order": "antiferromagnetic", "kind_of_order_is_decided_in_this_method": true, "net_moment_μB_per_formula_unit": 0.0, "formation_energy_with_spin_orbit_eV_per_atom": -1.09, "band_gap_with_spin_orbit_eV": 0.0, "states_at_fermi_level_with_spin_orbit_per_eV_per_atom": 0.25, "dimensions_of_bonding": 3, "is_polar": false, "nearest_neighbours_Å": {"Cu–Se": 2.34, "U–Se": 2.71, "K–Se": 3.2}, "neighbours": {"K": "8 Se at 3.20 to 3.49 Å", "Cu": "4 Se (1 at 2.34, 1 at 2.38 and 2 at 2.39 Å) and 1 U at 3.15 Å [CuSe₄, with angles of 78, 105, 117 and 123°]", "U": "8 Se at 2.71 to 3.04 Å and 1 Cu at 3.15 Å", "Se1": "1 Cu at 2.34 Å, 1 U at 2.71 Å and 3 K (2 at 3.20 and 1 at 3.28 Å)", "Se2": "1 Cu at 2.38 Å, 3 U (1 at 2.83 and 2 at 3.02 Å) and 1 K at 3.38 Å", "Se3": "1 Cu at 2.39 Å, 1 Se at 2.70 Å, 2 U at 2.98 and 3.04 Å and 2 K at 3.39 and 3.49 Å"}, "shortest_distances_of_other_pairs_Å": {"K–Cu": 3.71}, "lowest_mixture_of_other_formulas": [{"formula": "KCuUSe3", "space_group": "Cmcm", "share_of_atoms": 0.857, "formation_energy_eV_per_atom": -1.315, "structure_is_from": "the Materials Project"}, {"formula": "Se", "share_of_atoms": 0.143}], "energy_above_that_mixture_meV_per_atom": 43}, "structure": {"cell": {"a": 7.055, "b": 5.692, "c": 9.108, "beta": 107.8}, "sites": [["K", "2e", 0.2431, 0.25, 0.0548], ["Cu", "2e", 0.7463, 0.25, 0.6815], ["U", "2e", 0.2772, 0.25, 0.5629], ["Se", "2e", 0.549, 0.25, 0.8466], ["Se", "2e", 0.5747, 0.25, 0.4127], ["Se", "4f", 0.0192, 0.5125, 0.7116]], "relaxed_in": "r²SCAN+rVV10", "before_relaxation": {"source": "a calculated one from the Alexandria database", "space_group": "P2_1/m", "cell": {"a": 7.041, "b": 5.76, "c": 9.411, "beta": 107.23}, "sites": [["K", "2e", 0.2497, 0.25, 0.0537], ["Cu", "2e", 0.7396, 0.25, 0.6713], ["U", "2e", 0.2698, 0.25, 0.5569], ["Se", "2e", 0.5376, 0.25, 0.8321], ["Se", "2e", 0.571, 0.25, 0.4122], ["Se", "4f", 0.0183, 0.5107, 0.7028]]}}, "notes_on_the_results": {"notes": ["Through its 4 Se, Cu shares edges with 4 U. Through its 8 Se, U shares edges with 4 Cu and 4 U, and corners with 2 U. That count leaves out K.", "In its magnetic order, a distortion strains the crystal by up to 0.6% and shifts atoms by up to 0.04 Å, which is averaged out in the structure that is given. Before that averaging, U has 8 Se at 2.71 to 3.06 Å.", "Its electrons could fill whole bands, but these overlap the next by at least 0.70 eV. r²SCAN puts the filled 5f levels of uranium too high and the empty ones too low, which can close a gap."]}, "run_times": {"relaxation_and_ground_state": ["The learned potential PET-OMat, first guess at the structure, which DFT may not use (14 atoms): 14 s on 4 vCPUs (AMD EPYC).", "r²SCAN+rVV10 single point (14 atoms, 24 k-points, spin-polarised): 3.0 min on 4 vCPUs (Intel Xeon).", "r²SCAN+rVV10 single point, 7 runs (spin-polarised): from 34 s (14 atoms, 100 k-points, light settings) to 3.9 min (28 atoms, 48 k-points, light settings) on 16 vCPUs, summing to 15 min.", "r²SCAN+rVV10 relaxation, 3 runs (spin-polarised): from 7.0 min (14 atoms, 120 k-points, 8 steps) to 18 min (28 atoms, 60 k-points, 6 steps) on 16 vCPUs (Intel Xeon), summing to 35 min.", "r²SCAN+rVV10 single point, 12 runs: from 14 s (14 atoms, 96 k-points, light settings) to 3.0 min (28 atoms, 144 k-points, spin-polarised) on 16 vCPUs (Intel Xeon), summing to 12 min.", "r²SCAN+rVV10 single point with band energies (28 atoms, 144 k-points, bands at 178 k-points, spin-polarised): 5.6 min on 16 vCPUs (Intel Xeon).", "r²SCAN+rVV10 single point with density of states (28 atoms, 32 k-points, 256-point k-mesh for the density of states, spin-polarised): 4.7 min on 16 vCPUs (Intel Xeon).", "r²SCAN+rVV10+SOC single point with density of states (28 atoms, 32 k-points, 256-point k-mesh for the density of states): 10 min on 16 vCPUs (Intel Xeon).", "Together these used 22 vCPU-hours."]}}